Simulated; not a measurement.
{"formula": "YCu2In3", "space_group": "P6/mmm", "property": "electric field gradients and quadrupole couplings", "method": {"name": "r²SCAN", "program": "dft", "known_error": "In our tests on 74 crystals, 83 quadrupole couplings of various elements lay typically 10% from the measured ones, and within 25% four times in five, though small ones can be far off."}, "notes": ["The gradients are for atoms at rest. Vzz is the tensor's principal value of largest size. A coupling is the size of eQVzz/h, for the isotope's tabulated quadrupole moment Q (Stone, IAEA, INDC(NDS)-0833, 2021).", "Spin–orbit coupling is left out, which can move the gradients at and beside In. In our tests it moved some heavy elements' by next to nothing, and Bi's in Bi₂Se₃ by over half."], "caution": "Some of these results are doubtful; see the notes after them.", "values": {"sites": {"Y": {"Vzz_1e21_V_per_m2": 2.04, "asymmetry": 0.0}, "Cu": {"Vzz_1e21_V_per_m2": -0.45, "asymmetry": 0.0, "Vzz_axis": "along c", "isotope": "63Cu", "quadrupole_coupling_size_MHz": 2.37, "highest_NQR_line_MHz": 1.18}, "In": {"Vzz_1e21_V_per_m2": -7.2, "asymmetry": 0.1, "isotope": "115In", "quadrupole_coupling_size_MHz": 134, "highest_NQR_line_MHz": 22.4}}}, "structure": {"cell": {"a": 5.805, "c": 4.193}, "sites": [["Y", "1a", 0, 0, 0], ["Cu", "2c", "1/3", "2/3", 0], ["In", "3g", 0.5, 0, 0.5]], "relaxed_in": "r²SCAN", "starting_structure": "a calculated one from the Alexandria database"}, "ground_state": {"method": "r²SCAN", "program": "dft", "energy_above_hull_meV_per_atom": 150, "magnetic_order": "none"}, "notes_on_the_results": {"notes": ["At Cu, a coarser mesh of k-points changes the gradient by 10%.", "By Löwdin's projections, Cu's d orbitals hold 9.76 electrons, and dxy + dx²−y² − (dxz + dyz)/2 − dz² is +0.04, with z along the axis of Vzz. These counts move charge from anions to cations, so they compare only between sites with like neighbours, and to about 0.03 electron. A positive imbalance makes Vzz more positive, but uneven p orbitals, which aren't counted, often outweigh it.", "At Y and In, a coarser mesh of k-points may change the gradient by up to a quarter, or by 0.04 × 10²¹ V/m² where it is small."]}, "run_times": {"this_property": ["r²SCAN single point with electric field gradients, 2 runs (6 atoms): 23 s (1,815 k-points) and 41 s (3,920 k-points) on 4 vCPUs (Intel Xeon).", "r²SCAN single point (6 atoms, 972 k-points): 11 s on 4 vCPUs (AMD EPYC).", "Together these used 5.0 vCPU-minutes."]}}